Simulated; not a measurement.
{"formula": "Cs4ThO4", "space_group": "C2/m", "property": "spin–orbit splittings at the band edges", "method": {"name": "r²SCAN with spin–orbit coupling", "program": "dft", "known_error": "In our tests on 11 semiconductors with no atom heavier than tellurium, r²SCAN's split-off energies were typically 5% under the measured ones (in Carrier and Wei, arXiv:cond-mat/0403409), while its gaps are usually too narrow, and its spin splittings have had only one test against measurement (Sakano et al., arXiv:1205.3005)."}, "notes": ["The bands, and so the gap, were made self-consistent with spin–orbit coupling, with no atom moved.", "The crystal has an inversion, which with time reversal keeps every level twofold, so no band's spins are split.", "Coordinates of k are in the reciprocal axes of the conventional cell.", "The remaining notes are on the crystal's structure and ground state.", "The gap in r²SCAN+rVV10 is typically 20 to 30% too narrow, by our tests.", "With spin–orbit coupling a gap in r²SCAN+rVV10 is usually too narrow, so it needn't be nearer the real one than the gap without."], "caution": "The crystal's structure or ground state is in some doubt; see the notes after the results.", "values": {"r²SCAN_gap_without_the_coupling_eV": 2.43, "r²SCAN_gap_with_the_coupling_eV": 2.33, "valence_top_at": "zone-boundary point k = (0, 0, 0.5)", "conduction_bottom_at": "Γ", "valence_spin_splitting_meV": 0, "valence_spin_splitting_coefficient_α_eV_Å": 0, "conduction_spin_splitting_meV": 0, "conduction_spin_splitting_coefficient_α_eV_Å": 0}, "structure": {"cell": {"a": 13.666, "b": 3.805, "c": 9.997, "beta": 120.59}, "sites": [["Cs", "4i", 0.2028, 0, 0.8019], ["Cs", "4i", 0.3978, 0, 0.6053], ["Th", "2a", 0, 0, 0], ["O", "4i", 0.1553, 0, 0.2449], ["O", "4i", 0.4262, 0, 0.0684]], "relaxed_in": "r²SCAN+rVV10", "starting_structure": "a calculated one from the Alexandria database"}, "ground_state": {"method": "r²SCAN+rVV10", "program": "dft", "energy_above_hull_meV_per_atom": 0, "magnetic_order": "none"}, "notes_on_the_results": {"notes": ["Without the coupling, neither edge is a threefold level that lies clear of the other bands, so no split-off energy is given.", "The remaining notes are on the crystal's structure and ground state.", "The crystal's strongest bonds, judged by their lengths, formed layers before its relaxation, and now form a three-dimensional network."]}, "run_times": {"this_property": ["r²SCAN single point, 2 runs (9 atoms): 15 s (48 k-points) and 29 s (200 k-points) on 4 vCPUs (Intel Xeon).", "r²SCAN single point with band energies, 4 runs (9 atoms, 48 k-points): from 5 s (bands at 15 k-points) to 30 s (bands at 89 k-points) on 4 vCPUs, summing to 53 s.", "r²SCAN+SOC single point with band energies (9 atoms, 48 k-points, with a search for the band edges over many further k-points): 12 s on 16 vCPUs (Intel Xeon).", "Together these used 9.7 vCPU-minutes."]}}